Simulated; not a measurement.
{"property": "core-level binding energies and their shifts (XPS)", "surface": "aminated monoclinic HfO₂(001), with 3.8 bridging NH₂ and 3.8 bridging OH per nm²", "species": "aniline (aniline), adsorbed whole. Its N is bonded to 1 Hf of the surface. It donates 1 hydrogen bond.", "structure_from": "r²SCAN+rVV10 in our DFT code relaxed it, after a search with a learned potential. It's the lowest structure found in which the adsorbate stays whole, and its reactions, which may lead lower, weren't searched for. In that functional it lies at -1.02 eV from the clean slab and the free adsorbate.", "series": ["Core levels after adsorption of aniline on monoclinic HfO₂(001), changing how the surface is ended"], "slab": "The slab was cut from the bulk crystal, with 4 trilayers, of which the lowest is held. NH₃ was split on it, at places that were sought with the learned potential PET-MAD and ranked in r²SCAN+rVV10. Its back has the same ending, which is held too. Here its cell has 31 H, 9 N, 64 O, 32 Hf and 6 C in all, on 1.06 nm², which makes 0.95 of the added species per nm². The clean face is metastable, as a rearranged form of a slab of 128 atoms lies about 0.5 eV lower in r²SCAN+rVV10.", "definition": "A binding energy is the energy that takes one electron out of that atom's core shell, with the other electrons relaxed and the nuclei held, as in the main line of an X-ray photoelectron spectrum (XPS). It counts from the clean face's vacuum level, with the substrate's own lines held where they are on the clean face, as spectra are aligned in practice. A measured spectrum counts from the sample's Fermi level, and so lies several eV lower, so it's the distances between the lines here, the substrate's included, that compare with one. A shift is this line less the other, so that a positive one is a higher binding energy. Its initial-state part is the change in the depth of the shell's Kohn–Sham level without a hole, and its final-state part is the rest, which is negative where the hole is better screened. Satellites, multiplets and vibrations are left out.", "method": "Plane-wave PAW DFT in VASP 6.6.1, in r²SCAN, HSE06 and PBEsol, all on that one structure, with a cutoff of 450 eV, real-space projectors, Gaussian smearing of 0.05 eV, the Γ point, and the Coulomb kernel cut off across the vacuum. The PAW files are H, N_GW, O, Hf_sv_GW and C. Each energy is the difference of two self-consistent total energies, with and without the hole (ΔSCF). The hole is spherical and has no spin, and the rest of the core is frozen. The runs have no spin. The electron leaves the slab. Our own classical correction turns the thin slab, with a hole in every cell, into a thick solid with one hole. It treats the hole as a charge in a layered dielectric (after Komsa and Pasquarello, Phys. Rev. Lett. 110, 095505, 2013), whose permittivity is the slab's own answer to a field in r²SCAN. With a hole the bands' fillings are held, with few or no empty bands, so VASP's warnings of too few bands and of their order are expected. The energy is minimised until a step gains under 3 meV, or for at most 16 steps (twice, if those still gain over 30), in PBEsol from the ground state's orbitals, and then in each other functional from the last one's. That aims at the state which grows out of the ground state, though where the hole pulls an empty level down, electrons can drift into it. Charges are Bader's, from critic2, and count the hole's own. They're only a rough guide to a shift, since a hole makes its atom's basin swell, and the border between two atoms of one element moves easily. So a species' gain of Bader electrons overstates what the hole draws from the slab, most of all where its atom is bonded to the surface. A bond here is a distance within about 0.4 Å of the sum of two covalent radii.", "scale": "The calculation gives only differences, so each functional is made to match one measured line of each element, which no shift depends on: N 1s at 405.52 eV in NH3 gas (as given by Jana and Herbert, 2023); C 1s at 290.84 eV in CH4 gas (as given by Wang and Chong, 2025); Hf 4f7/2 at 14.2 eV from the Fermi level in hafnium (as given by the X-Ray Data Booklet), with HSE06 made to match r²SCAN on HfCl4 gas instead; O 1s at 539.9 eV in H2O gas (as given by Ozaki et al., 2016). ", "known_errors": "Our lab check was on OH, water and small molecules on oxides, half of them on TiO₂. r²SCAN missed 14 measured shifts between two lines of one element in one sample by 0.30 eV on average, or 11% of their mean size (HSE06 by 0.31 eV and PBEsol by 0.29 eV), and by 1.1 at most, and had the right sign in 14 of the 14 of 0.2 eV or more. It missed 4 distances between lines of unlike elements by 0.34 eV on average, or 0.16% (HSE06 by 0.26 eV and PBEsol by 0.53 eV), and by 0.5 at most. That met our own marks. It had no case like this one, with such a species on this sort of substrate, so these values' errors may be larger. A transition metal's own line in a compound is less sure: r²SCAN missed 6 measured shifts of Ti, Cr, Fe and Co between gases by 0.45 eV on average, or 18% (HSE06 by 0.30 eV). The scale of Hf is set in a metallic crystal, and carries over to other materials less well. On such scales r²SCAN's binding energies of gases were off from measurements by -0.1 to +0.1 eV for Sn, -1.2 to -0.3 eV for Ti, -1.1 to -0.3 eV for Cr, +0.3 to +0.4 eV for Fe and +0.2 to +0.9 eV for Co (at most 0.3%), and no other element was tested. A distance between such a line and another element's has that error too, and shifts between like compounds should be surer. On the molecules by which we chose the PAW files, r²SCAN's shifts differed on average from those of all-electron PySCF, whose whole core relaxes, by 0.04 eV for N (1%; 8 molecules; 0.02 eV in the final-state part alone), 0.05 eV for C (1%; 10 molecules; 0.03 eV in the final-state part alone), 0.04 eV for Hf (2%; 3 molecules; 0.25 eV in the final-state part alone) and 0.03 eV for O (2%; 8 molecules; 0.05 eV in the final-state part alone). In tests on a few insulators and semiconductors, a line moved by 0.03 eV on average and 0.16 at most with the holes twice as far apart, at the same coverage (21 holes, in PBEsol); by 0.03 eV on average and 0.10 at most with a thicker slab (9 holes, in PBEsol); by 0.01 eV on average and 0.08 at most with a finer k-mesh (15 holes, in PBEsol); by 0.03 eV on average and 0.13 at most with a cutoff of 600 eV and exact projectors (9 holes, in r²SCAN). Between our thin slabs of one compound, the distance of the substrate's own lines from each other varies by up to about 0.4 eV (0.7 in SrTiO₃). No shift of a surface species from a free molecule was checked against measurements, and such a one also has the error of the face's vacuum level. The lines are for this coverage, and include the field of the species in the other cells. In three PBEsol tests outside metals, a quarter of the coverage moved a line by 0.14 to 0.37 eV, or 14 to 27% of the species' change to the vacuum level. A line also depends on its structure: bonds 0.02 Å shorter moved one molecule's Hf 4f by 0.22 eV.", "substrate": {"about": "Its own lines are of a hole on one atom near the clean slab's middle, which is only 5 Å under its outermost atoms, moved by their initial-state shifts to the mean of that element's atoms there.", "binding_energy_eV": {"Hf 4f7/2": {"r²SCAN": 20.8, "HSE06": 20.77, "PBEsol": 20.41}, "O 1s": {"r²SCAN": 534.71, "HSE06": 534.7, "PBEsol": 534.81}}, "standard_deviation_of_those_atoms'_levels_in_r²SCAN_eV": {"Hf": 0.02, "O": 0.16}, "electronic_permittivity_in_the_slab's_middle_in_r²SCAN": 4.3, "change_of_the_vacuum_level_from_the_clean_face's_in_r²SCAN_eV": -0.32}, "lines": [{"line": "N 1s", "atom": "N1", "which_is": "N in aniline, bonded to 2 H and C, and to Hf of the surface", "atoms_like_it_with_itself": 1, "bond_lengths_ang": {"H": [1.01, 1.02], "C": [1.42], "surface Hf": [2.56]}, "hydrogen_bonds": ["donated to O, 2.05 Å from the H"], "height_over_the_clean_face's_outermost_heavy_atom_ang": 1.1, "binding_energy_eV": {"r²SCAN": 404.45, "HSE06": 404.49, "PBEsol": 404.4}, "shifts": [{"from": "free aniline's N bonded to 2 H and C", "eV": {"r²SCAN": -0.84, "HSE06": -0.79, "PBEsol": -0.91}, "initial-state_part_in_r²SCAN_eV": 0.66, "final-state_part_in_r²SCAN_eV": -1.5}], "in_r²SCAN": {"bader_charge_without_and_with_the_hole_e": [-1.33, -1.31], "species'_gain_of_bader_electrons_with_the_hole": 0.16, "correction_for_the_hole's_images_already_included_eV": 3.5}}, {"line": "C 1s", "atom": "C2", "which_is": "C in aniline, bonded to 2 C and N", "atoms_like_it_with_itself": 1, "bond_lengths_ang": {"C": [1.39, 1.39], "N": [1.42]}, "height_over_the_clean_face's_outermost_heavy_atom_ang": 2.0, "binding_energy_eV": {"r²SCAN": 290.64, "HSE06": 290.74, "PBEsol": 290.65}, "shifts": [{"from": "free aniline's C bonded to N and 2 C", "eV": {"r²SCAN": -0.7, "HSE06": -0.67, "PBEsol": -0.75}, "initial-state_part_in_r²SCAN_eV": 0.45, "final-state_part_in_r²SCAN_eV": -1.15}], "in_r²SCAN": {"bader_charge_without_and_with_the_hole_e": [0.32, -0.87], "species'_gain_of_bader_electrons_with_the_hole": 0.11, "correction_for_the_hole's_images_already_included_eV": 3.69}}, {"line": "C 1s", "atom": "C3", "which_is": "C in aniline, bonded to H and 2 C", "atoms_like_it_with_itself": 5, "bond_lengths_ang": {"H": [1.08], "C": [1.39, 1.39]}, "height_over_the_clean_face's_outermost_heavy_atom_ang": 2.3, "binding_energy_eV": {"r²SCAN": 289.44, "HSE06": 289.53, "PBEsol": 289.46}, "shifts": [{"from": "free aniline's C bonded to H and 2 C (the one at 289.86 eV in r²SCAN, 1.39 and 1.40 Å from its heavy neighbours)", "eV": {"r²SCAN": -0.42, "HSE06": -0.39, "PBEsol": -0.5}, "initial-state_part_in_r²SCAN_eV": 0.6, "final-state_part_in_r²SCAN_eV": -1.02}], "in_r²SCAN": {"bader_charge_without_and_with_the_hole_e": [-0.06, -1.26], "species'_gain_of_bader_electrons_with_the_hole": 0.1, "range_of_the_like_atoms'_initial-state_shifts_from_this_one_eV": [-0.06, 0.09], "correction_for_the_hole's_images_already_included_eV": 3.71}}, {"line": "Hf 4f7/2", "atom": "Hf4", "which_is": "surface Hf bonded to 5 O and N, and to N of the species", "atoms_like_it_with_itself": 1, "bond_lengths_ang": {"O": [1.99, 2.07, 2.11, 2.17, 2.24], "N": [2.22], "species N": [2.56]}, "height_over_the_clean_face's_outermost_heavy_atom_ang": -1.2, "binding_energy_eV": {"r²SCAN": 20.57, "HSE06": 20.55, "PBEsol": 20.19}, "shifts": [{"from": "the substrate's own line", "eV": {"r²SCAN": -0.23, "HSE06": -0.22, "PBEsol": -0.22}, "initial-state_part_in_r²SCAN_eV": -0.3, "final-state_part_in_r²SCAN_eV": 0.07}], "in_r²SCAN": {"bader_charge_without_and_with_the_hole_e": [2.59, 2.71], "correction_for_the_hole's_images_already_included_eV": 3.17}}], "agreement_of_the_functionals": {"shifts_whose_sign_they_agree_on": 4, "shifts_whose_sign_they_disagree_on": 0, "their_mean_span": "0.08 eV, or 14% of the shifts' mean size"}, "clean_face's_top_atoms'_binding_energies_in_r²SCAN_eV": ["N bonded to 2 H and 2 Hf, 0.0 Å deep: 402.16", "Hf bonded to 5 O and N, 1.3 Å deep: 20.60", "Hf bonded to 6 O and N, 1.6 Å deep: 20.81"], "structure": {"about": "In Å, with z along the outward normal. The atoms with lines are numbered, and the rest of the species and the slab's nearest atoms follow.", "cell_ang": [[10.179, 0.0, 0.0], [0.0, 10.368, 0.0], [0.0, 0.0, 26.0]], "atoms": ["N1 0.00 0.00 0.00", "C2 -0.44 0.95 0.96", "C3 0.39 2.03 1.27", "Hf4 -1.04 -0.52 -2.28", "C -0.06 3.02 2.13", "C -1.33 2.93 2.70", "C -2.14 1.84 2.41", "C -1.70 0.85 1.53", "H -0.18 -0.95 0.30", "H 1.00 0.11 -0.20", "H 1.37 2.09 0.82", "H 0.58 3.87 2.36", "H -1.68 3.71 3.38", "H -3.12 1.76 2.85", "H -2.35 0.03 1.26", "H 1.47 -0.85 -1.77", "O -2.60 0.43 -1.47", "O 2.57 0.42 -1.47", "O 0.16 1.05 -2.87", "O -1.59 -2.00 -3.67", "O 0.84 -1.57 -2.03", "H 2.79 3.39 -0.26", "N -1.84 -2.17 -1.02", "O -2.08 0.51 -3.97", "H -1.12 2.36 -0.82", "H -1.23 -2.92 -0.72", "H -2.42 -1.93 -0.22", "H 2.75 -1.89 -0.25", "H -3.67 -0.78 -1.66", "N 3.28 3.03 -1.07", "H 3.95 2.34 -0.73", "H -2.30 3.29 -0.26", "O 0.82 3.66 -1.93", "Hf 1.97 1.98 -2.65", "N -1.82 3.03 -1.11", "Hf -3.14 1.98 -2.64", "N 3.28 -2.16 -1.07", "H 1.44 4.38 -1.64", "Hf -3.11 -3.20 -2.64"]}, "run_times": ["the ground state of a slab in VASP, in PBEsol and then r²SCAN and then HSE06, with its answer to a field (142 atoms): 2,065 s on 16 vCPUs (Intel Xeon).", "a core hole of a slab in VASP, in PBEsol and then r²SCAN and then HSE06, 4 runs (142 atoms): 1,565 to 1,864 s each on 16 vCPUs (AMD EPYC, Intel Xeon)."]}